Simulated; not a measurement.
{"title": "On LaF₃(0001), one La atom takes 1 Me₂amd in exchange for the surface's halide", "sort": "ligand exchange", "process": "A model of a step in thermal atomic layer etching. Materials and reagents are varied systematically, so this pair needn't be a known or workable etch.", "surface": "LaF₃(0001). The reacting atom is one of the top La atoms, chosen for its low coordination. It starts with 9 F as neighbours, of which no F is terminal.", "notation": "Each energy is that of its equation's right side less the left, so it's negative where energy is released. What isn't in square brackets is a gas. Me₂amd is N,N'-dimethylacetamidinate.", "series": [{"series": "On fluorides and fluorinated surfaces, a metal atom takes 1 Me₂amd in exchange for the surface's halide", "what_changes": "the surface", "here": "LaF₃(0001)"}, {"series": "On LaF₃(0001), one La atom takes 1 of an anionic ligand in exchange for the surface's halide", "what_changes": "the ligand", "here": "Me₂amd"}, {"series": "On LaF₃(0001), one La atom takes one Me₂amd after another", "what_changes": "their number", "here": 1}], "method": {"slab": "The slab was cut from the crystal, at r²SCAN+rVV10's lattice, as a stoichiometric and nonpolar one whose ending the learned potential PET-MAD chose. Both its sides were relaxed in r²SCAN+rVV10 before its lowest atoms were held. For this record DFT relaxed all but the 24 held atoms of the slab's 108 (La₂₇F₈₁), in a periodic cell of 12.39 by 12.39 Å at 60° (1.33 nm²) that is 30 Å high.", "dft": "Plane-wave PAW DFT in our DFT code, with a cutoff of 570 eV (around which the plane waves fade out), the Γ point alone, Gaussian smearing of 0.02 eV and a dipole correction. Each gas is one molecule in a box, at the same cutoff. Structures were converged on r²SCAN+rVV10's own forces, to 0.03 eV/Å unless a doubt says otherwise, by our optimiser, in which a learned potential only chooses the next point. Each energy is then a single point with a search for lower electronic states, magnetic ones included. The values in HSE06-D3(BJ), rev-vdW-DF2, RPBE and ωB97M-V are such single points on r²SCAN+rVV10's structures, and not those methods' own minima or saddles. RPBE has no dispersion term, so can put a state that dispersion binds, as it does a large adsorbed molecule, far too high. The values on a finer k-mesh are single points on the same structures.", "search": "Each changed surface was searched with the potential PET-MAD-S 1.6, learned from r²SCAN without spin, with D3(BJ) added, in 144 to 480 relaxations from random starts, short hot dynamics, ligands placed anew and hops of anions. Only forms in which every ligand is whole and bonded to the reacting atom, and no other metal atom has moved by over 1.6 Å, were counted. Those counts include a deeper search, from new starts and with more moves of anions, for the surface without its La atom and 3 F. The vacancy was also searched without the limit on moves, which gained 0.1 eV at most. Molecules' shapes and spins were searched with the learned potential OrbMol-v2. DFT relaxed the lowest one or few of each, and its own lowest is given. A lower form may exist.", "crystal": "The bulk crystal is LaF₃ in the space group P-3c1, relaxed in r²SCAN+rVV10, with a 4×4×3 mesh of k-points."}, "known_errors": ["This sort missed our check against the temperatures at which chlorosilanes and TiCl₄ begin to etch fluoride powders, which tests only an order. Over 17 cases, the energy of an atom's whole removal from one flat face in r²SCAN+rVV10 put 28 of 38 like pairs (74%) in the measured order, where the mark was 75% and chance gives 50%. Those cases rest on seven slabs, and no other ligand or sort of surface was tested.", "A search with twice the effort and another seed led DFT to a form of one of the changed surfaces over 0.1 eV lower in 11 of 46 repeated cases (by up to 1.33 eV). Those repeats were made without any deeper search. On halides, slabs with 1.5 to 2.1 times the atoms changed 12 cases' energies by 0.076 eV on average (2.1% of their mean size), and by at most 0.22. VASP, on the same structures and where it found the same total moments, changed 26 cases' energies by 0.035 eV on average (1.3% of their mean size), and by at most 0.18. A finer k-mesh changed 24 cases' energies by 0.007 eV on average (0.2% of their mean size), and by at most 0.08.", "With two or more ligands on the atom, one search alone can miss a far lower form. ", "Molecules and crystals passed our check of the changes between like cases, against measured or tabulated enthalpies, which include the vibrations that these energies lack. r²SCAN+rVV10's mean errors, with their shares of the enthalpies' mean size, were 0.17 eV (5%) for 19 sublimations of halides, 0.10 eV (9%) for 13 gaseous dimers and adducts, 0.31 eV (33%) for 9 gas reactions that each exchange two to four F for Cl (half of it from InF₃ alone) and 0.33 eV (35%) for 4 reactions that form gaseous acetylacetonates. In the first two groups its values mostly lie above the enthalpies. On r²SCAN+rVV10's structures the four shares were 4, 8, 50 and 52% in HSE06-D3(BJ); 11, 10, 39 and 46% in rev-vdW-DF2; 43, 42, 41 and 53% in RPBE; 4, 5, 35 and 24% in ωB97M-V.", "Energies are electronic ones, extrapolated to no smearing, with no zero-point, thermal or entropy terms and no spin–orbit coupling. They hold for this slab and coverage, and the slab's size wasn't varied for this case.", "These are differences between minima. No barrier was calculated, nor any decomposition of the ligands, and each gas is the one written molecule, though some would condense or form larger ones."], "values": [{"quantity": "energy to take up the last ligand from its acid", "definition": "[the starting surface] + H(Me₂amd) → [the surface with 1 Me₂amd on its La atom and 1 F fewer] + HF", "eV": {"r²SCAN+rVV10": 0.91, "HSE06-D3(BJ)": 0.72, "rev-vdW-DF2": 0.93, "RPBE": 1.75, "ωB97M-V": 0.85, "r²SCAN+rVV10 on a finer k-mesh": 0.91}, "agreement": "The 4 methods with dispersion agree on the sign, and span 0.21 eV, or 23% of r²SCAN+rVV10's value. RPBE, without dispersion, has the same sign as r²SCAN+rVV10."}, {"quantity": "energy for the atom to leave with its ligands", "definition": "[the surface with 1 Me₂amd on its La atom and 1 F fewer] → [the surface without its La atom and 3 F] + LaF₂(Me₂amd)", "eV": {"r²SCAN+rVV10": 5.79, "HSE06-D3(BJ)": 5.45, "rev-vdW-DF2": 4.79, "RPBE": 1.84, "ωB97M-V": 6.0, "r²SCAN+rVV10 on a finer k-mesh": 5.79}, "agreement": "The 4 methods with dispersion agree on the sign, and span 1.21 eV, or 21% of r²SCAN+rVV10's value. RPBE, without dispersion, has the same sign as r²SCAN+rVV10."}, {"quantity": "energy for the atom to leave as its plain halide", "definition": "[the starting surface] → [the surface without its La atom and 3 F] + LaF₃", "eV": {"r²SCAN+rVV10": 6.3, "HSE06-D3(BJ)": 5.88, "rev-vdW-DF2": 5.32, "RPBE": 3.04, "ωB97M-V": 6.5, "r²SCAN+rVV10 on a finer k-mesh": 6.31}, "agreement": "The 4 methods with dispersion agree on the sign, and span 1.18 eV, or 19% of r²SCAN+rVV10's value. RPBE, without dispersion, has the same sign as r²SCAN+rVV10."}, {"quantity": "energy of the whole removal from this site", "definition": "[the starting surface] + H(Me₂amd) → [the surface without its La atom and 3 F] + LaF₂(Me₂amd) + HF", "eV": {"r²SCAN+rVV10": 6.7, "HSE06-D3(BJ)": 6.17, "rev-vdW-DF2": 5.73, "RPBE": 3.59, "ωB97M-V": 6.85, "r²SCAN+rVV10 on a finer k-mesh": 6.71}, "agreement": "The 4 methods with dispersion agree on the sign, and span 1.12 eV, or 17% of r²SCAN+rVV10's value. RPBE, without dispersion, has the same sign as r²SCAN+rVV10."}, {"quantity": "energy of the whole removal from the bulk crystal", "definition": "[one La atom's share of the bulk crystal] + H(Me₂amd) → LaF₂(Me₂amd) + HF", "eV": {"r²SCAN+rVV10": 4.97, "HSE06-D3(BJ)": 4.7, "rev-vdW-DF2": 4.34, "RPBE": 2.93, "ωB97M-V": 5.08}, "agreement": "The 4 methods with dispersion agree on the sign, and span 0.74 eV, or 15% of r²SCAN+rVV10's value. RPBE, without dispersion, has the same sign as r²SCAN+rVV10."}], "states": {"about": "All of these are r²SCAN+rVV10's, unless a key names another method. An atom's number is its place in the cell, and a bonded neighbour is any atom within about 1.3 times the sum of the covalent radii. A slab's gap and edges are those of the whole thin slab at its k-points, surface states and underside included, so they aren't the material's own. Where a molecule has no bound empty level, its LUMO is a state of its box. The dipole is the whole cell's, and is positive where its positive end is on top. Numbers differ from state to state. Positions are those of the reacting atom, its ligands and their bonded neighbours, or of the atoms around a vacancy, with the vacuum along +z.", "each": [{"state": "the starting surface", "formula": "La₂₇F₈₁", "bonded_neighbours_Å": {"La27": "9 F at 2.37 to 2.97"}, "bonds_that_tie_it_to_the_surface_Å": {"La27": [2.37, 2.41, 2.42, 2.43, 2.48, 2.49, 2.51, 2.59, 2.97]}, "bader_charges_e": {"La27": 2.39}, "gap_eV": {"r²SCAN+rVV10": 6.93, "HSE06-D3(BJ)": 9.03}, "band_edges_from_the_vacuum_eV": {"r²SCAN+rVV10": {"highest_filled": -8.97, "lowest_empty": -2.04}, "HSE06-D3(BJ)": {"highest_filled": -10.04, "lowest_empty": -1.01}}, "dipole_e_Å": 0.01, "positions_Å": "La27 4.07 2.27 14.47; F65 6.55 1.16 13.26; F75 4.26 2.13 12.07; F83 3.93 4.47 13.26; F84 1.91 1.52 13.26; F85 4.13 0.00 13.67; F86 2.06 3.58 15.10; F87 6.19 3.58 14.66; F98 5.65 0.96 15.67; F99 2.54 0.83 15.67"}, {"state": "the surface with 1 Me₂amd on its La atom and 1 F fewer", "formula": "La₂₇C₄H₉N₂F₈₀", "other_starts_relaxed_by_dft_lie_higher_by_eV": [0.0, 0.0, 0.0], "bonded_neighbours_Å": {"La27": "8 F at 2.41 to 2.84, N112 2.65"}, "bonds_that_tie_it_to_the_surface_Å": {"La27": [2.41, 2.42, 2.46, 2.47, 2.51, 2.54, 2.6, 2.84]}, "ligands'_bonds_to_metal_atoms_Å": ["Me₂amd: N108–La7 2.48, N112–La27 2.65"], "rise_from_its_starting_place_Å": 0.06, "bader_charges_e": {"La27": 2.36, "N108": -1.31, "N112": -1.28, "sum over the ligands": -0.66}, "gap_eV": {"r²SCAN+rVV10": 3.7, "HSE06-D3(BJ)": 5.01}, "band_edges_from_the_vacuum_eV": {"r²SCAN+rVV10": {"highest_filled": -5.14, "lowest_empty": -1.44}, "HSE06-D3(BJ)": {"highest_filled": -5.67, "lowest_empty": -0.67}}, "dipole_e_Å": 0.47, "positions_Å": "La7 6.29 -1.30 14.51; La27 4.13 2.25 14.54; F65 6.50 1.09 13.47; F75 4.27 2.02 12.13; F83 3.82 4.42 13.25; F84 1.96 1.45 13.36; F85 4.26 -0.09 13.96; F86 2.09 3.48 15.19; F87 6.19 3.66 14.32; F98 2.66 0.72 15.80; N108 6.08 -0.38 16.80; C109 6.32 -1.52 17.67; C110 6.14 0.84 17.29; C111 6.51 1.06 18.74; N112 5.89 1.89 16.49; C113 5.78 3.18 17.17; H114 6.15 -2.44 17.11; H115 7.34 -1.56 18.06; H116 5.62 -1.56 18.51; H117 5.60 1.14 19.35; H118 7.07 1.98 18.87; H119 7.09 0.23 19.13; H120 6.75 3.67 17.34; H121 5.19 3.88 16.57; H122 5.26 3.12 18.13"}, {"state": "H(Me₂amd)", "formula": "C₄H₁₀N₂", "other_starts_relaxed_by_dft_lie_higher_by_eV": [0.05], "bonded_neighbours_Å": {"H1": "N2 1.00"}, "bader_charges_e": {"H1": 0.39, "N6": -1.24}}, {"state": "HF", "formula": "HF", "bonded_neighbours_Å": {"H1": "F2 0.92"}, "bader_charges_e": {"H1": 0.72, "F2": -0.72}}, {"state": "the surface without its La atom and 3 F", "formula": "La₂₆F₇₈", "other_starts_relaxed_by_dft_lie_higher_by_eV": [0.05, 0.15], "bonded_neighbours_Å": {"F82": "La15 2.37, La26 2.47, La14 2.67", "F73": "La25 2.37, La26 2.58, La24 2.66", "F81": "La5 2.45, La24 2.46, La22 2.61", "F94": "La7 2.43, La19 2.55, La25 2.61", "F84": "La19 2.33, La22 2.37", "F83": "La7 2.31, La14 2.42", "F95": "La14 2.32, La15 2.37", "La15": "8 F at 2.37 to 2.96"}, "gap_eV": {"r²SCAN+rVV10": 6.39, "HSE06-D3(BJ)": 8.53}, "dipole_e_Å": 0.2, "positions_Å": "La15 0.14 2.26 14.46; F73 4.30 2.24 11.92; F81 4.04 4.77 13.41; F82 2.01 1.29 13.35; F83 4.10 -0.75 15.29; F84 -5.83 3.83 15.07; F94 6.53 1.07 13.49; F95 1.17 0.60 15.81"}, {"state": "LaF₂(Me₂amd)", "formula": "LaC₄H₉N₂F₂", "bonded_neighbours_Å": {"La1": "F3 2.12, F2 2.12, N8 2.47, N4 2.47, C6 2.89"}, "bader_charges_e": {"La1": 2.2, "F2": -0.76, "F3": -0.76, "N4": -1.31, "N8": -1.32}, "homo_lumo_gap_eV": {"r²SCAN+rVV10": 4.06, "HSE06-D3(BJ)": 4.52}, "positions_Å": "La1 11.04 9.44 8.62; F2 12.66 9.33 7.26; F3 11.52 9.46 10.69; N4 9.01 10.64 7.90; C5 8.40 11.92 7.64; C6 8.30 9.52 7.70; C7 6.88 9.59 7.21; N8 8.92 8.37 7.95; C9 8.24 7.10 7.77; H10 9.12 12.71 7.87; H11 8.10 12.05 6.59; H12 7.51 12.11 8.26; H13 6.27 10.16 7.91; H14 6.43 8.61 7.07; H15 6.84 10.13 6.26; H16 7.94 6.93 6.73; H17 8.93 6.30 8.03; H18 7.36 7.00 8.41"}, {"state": "LaF₃", "formula": "LaF₃", "bonded_neighbours_Å": {"La1": "F2 2.10, F3 2.10, F4 2.10"}, "bader_charges_e": {"La1": 2.24, "F4": -0.75}}]}, "run_times": ["r²SCAN+rVV10 relaxation in our DFT code, with the learned potential PET-MAD choosing the steps, 11 runs (104 to 122 atoms): 36 to 379 s each on 16 vCPUs (AMD EPYC, Intel Xeon).", "r²SCAN+rVV10 single point in our DFT code, with a search for lower electronic states, 15 runs (104 to 122 atoms): 54 to 418 s each on 16 vCPUs (AMD EPYC, AMD EPYC 9755, Intel Xeon).", "search for low forms with the learned potential PET-MAD and D3(BJ), 5 runs (104 to 122 atoms): 1,502 to 3,701 s each on 16 vCPUs (AMD EPYC, Intel Xeon).", "search for low forms with the learned potential PET-MAD and D3(BJ) (108 atoms): 1,878 s on 32 vCPUs (AMD EPYC).", "rev-vdW-DF2 single point in our DFT code, with a search for lower electronic states, 4 runs (104 to 122 atoms): 42 to 71 s each on 16 vCPUs (AMD EPYC).", "RPBE single point in our DFT code, with a search for lower electronic states, 4 runs (104 to 122 atoms): 34 to 74 s each on 16 vCPUs (AMD EPYC).", "HSE06-D3(BJ) single point in our DFT code, with a search for lower electronic states, 2 runs (104 to 108 atoms): 15 to 16 s each on one H100.", "ωB97M-V single point in our DFT code, with a search for lower electronic states, 3 runs (104 to 108 atoms): 33 to 36 s each on one H200.", "HSE06-D3(BJ) single point in our DFT code, with a search for lower electronic states (122 atoms): 326 s on 16 vCPUs (AMD EPYC).", "ωB97M-V single point in our DFT code, with a search for lower electronic states (122 atoms): 1,584 s on 16 vCPUs (Intel Xeon).", "search for a molecule's low forms with the learned potential OrbMol-v2, 4 runs (2 to 18 atoms): 16 to 80 s each on 8 vCPUs (AMD EPYC).", "r²SCAN+rVV10 relaxation of a molecule in our DFT code, with the learned potential OrbMol-v2 choosing the steps, 5 runs (2 to 18 atoms): 12 to 36 s each on 16 vCPUs (AMD EPYC).", "r²SCAN+rVV10 single point of a molecule in our DFT code, with a search for lower electronic states, 7 runs (2 to 16 atoms): 27 to 107 s each on 8 vCPUs (AMD EPYC, Intel Xeon).", "rev-vdW-DF2 single point of a molecule in our DFT code, with a search for lower electronic states, 3 runs (2 to 16 atoms): 18 to 47 s each on 8 vCPUs (AMD EPYC).", "RPBE single point of a molecule in our DFT code, with a search for lower electronic states, 3 runs (2 to 16 atoms): 9 to 29 s each on 8 vCPUs (AMD EPYC).", "HSE06-D3(BJ) single point of a molecule in our DFT code, with a search for lower electronic states, 2 runs (16 to 18 atoms): 27 to 115 s each on 16 vCPUs (AMD EPYC, AMD EPYC 9755).", "ωB97M-V single point of a molecule in our DFT code, with a search for lower electronic states, 2 runs (16 to 18 atoms): 129 to 423 s each on 16 vCPUs (AMD EPYC, AMD EPYC 9755).", "HSE06-D3(BJ) single point of a molecule in our DFT code, with a search for lower electronic states, 2 runs (2 to 4 atoms): 19 to 27 s each on 8 vCPUs (AMD EPYC).", "ωB97M-V single point of a molecule in our DFT code, with a search for lower electronic states, 2 runs (2 to 4 atoms): 66 to 84 s each on 8 vCPUs (AMD EPYC).", "r²SCAN+rVV10 single point of a molecule in our DFT code, with a search for lower electronic states, 2 runs (18 atoms): 42 to 99 s each on 16 vCPUs (AMD EPYC, Intel Xeon).", "rev-vdW-DF2 single point of a molecule in our DFT code, with a search for lower electronic states (18 atoms): 105 s on 16 vCPUs (Intel Xeon).", "RPBE single point of a molecule in our DFT code, with a search for lower electronic states (18 atoms): 66 s on 16 vCPUs (Intel Xeon).", "HSE06-D3(BJ) single point in our DFT code, with a search for lower electronic states (104 atoms): 16 s on one H200.", "r²SCAN+rVV10 single point of the bulk crystal in our DFT code, with a search for lower electronic states (24 atoms): 11 s on 16 vCPUs (AMD EPYC).", "rev-vdW-DF2 single point of the bulk crystal in our DFT code, with a search for lower electronic states (24 atoms): 9 s on 16 vCPUs (AMD EPYC).", "RPBE single point of the bulk crystal in our DFT code, with a search for lower electronic states (24 atoms): 9 s on 16 vCPUs (AMD EPYC).", "HSE06-D3(BJ) single point of the bulk crystal in our DFT code, with a search for lower electronic states (24 atoms): 364 s on 16 vCPUs (AMD EPYC).", "ωB97M-V single point of the bulk crystal in our DFT code, with a search for lower electronic states (24 atoms): 36 s on one H200."]}